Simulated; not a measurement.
{"formula": "BaMg2FeH8", "space_group": "P-3m1", "property": "large polarons", "method": {"name": "r²SCAN, by Fröhlich's model and Feynman's solution of it, from the band masses, the Born charges and the vibrations at Γ", "program": "dft", "known_error": "In our tests on six simple semiconductors and halides, the electrons' coupling lay within 20% of the value that follows from measurements in five (listed by Devreese, arXiv:cond-mat/0004497) and was half of it in CuCl (whose measured phonon we took from memory), and holes, edges of d or f bands and compounds of Pb, Bi or Po weren't tested."}, "notes": ["Masses are in electron masses, at the polar phonons' energy from each band edge, and α is the Fröhlich coupling. The model leaves out short-range forces, which can trap a carrier whatever its α.", "The remaining notes are on the crystal's structure and ground state.", "The gap in r²SCAN is typically 20 to 30% too narrow, by our tests."], "values": {"electron_frohlich_coupling": 2.22, "electron_polaron_binding_meV": 137, "electron_polaron_mass_m_e": 1.2, "hole_frohlich_coupling": 6.33, "hole_polaron_binding_meV": null, "hole_polaron_mass_m_e": null, "mean_longitudinal_polar_phonon_meV": 60}, "structure": {"cell": {"a": 4.533, "c": 6.911}, "sites": [["Ba", "1a", 0, 0, 0], ["Mg", "2d", "1/3", "2/3", 0.389], ["Fe", "1b", 0, 0, 0.5], ["H", "2d", "1/3", "2/3", 0.1125], ["H", "6i", 0.1598, 0.8402, 0.6353]], "relaxed_in": "r²SCAN", "starting_structure": "a calculated one from the Materials Project"}, "ground_state": {"method": "r²SCAN", "program": "dft", "energy_above_hull_meV_per_atom": 0, "magnetic_order": "none"}, "notes_on_the_results": {"notes": ["ε∞ is 4.20 and ε₀ is 12.0, and 1/ε∞ − 1/ε₀, as a mean over directions, is 0.154. The longitudinal polar modes that screen most lie between 30 and 143 meV. One mean stands for them only roughly.", "Electrons, at M: the conductivity mass is 0.79, and α uses ⟨√m⟩² = 0.80. Summed over the polar modes, α is 2.22, and with a mean phonon of 60 meV the length √(ħ/2mω) is 8.9 Å. The polaron is bound by 137 meV, and its mass is 1.2.", "Holes, at L: the conductivity mass is 4.8, and α uses ⟨√m⟩² = 6.6. Summed over the polar modes, α is 6.33, and with a mean phonon of 60 meV the length √(ħ/2mω) is 3.1 Å. The polaron is bound by 433 meV, and its mass is 180. With the band's anisotropy, the coupling is taken to add to the polaron's mass as α = 8.21 would in a round band. By direction and band, the masses run from about 2.5 to 29 or more, so one mass stands for them only roughly. The polaron's binding and mass count as no value, since so strongly coupled a carrier may well trap itself and hop, which a large polaron's model doesn't describe."]}, "run_times": {"this_property": ["r²SCAN DFPT Γ-point phonons, permittivity and Born charges with their ground state (12 atoms, 144 k-points, further k-points of its own for the field's response): 18 s on 16 vCPUs (AMD EPYC).", "r²SCAN single point with band energies, 2 runs (12 atoms, 100 k-points, bands at 98 k-points): 9 s each on 4 vCPUs (AMD EPYC).", "Together these used 6.0 vCPU-minutes."]}}